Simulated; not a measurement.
{"series": "Adsorption of the hydrides of Si, P, S and Cl on a free sheet of graphene, beyond DFT", "what_changes": "the element", "about": "These values are gathered from the members' own records, and the series may have further members that aren't given here. A pair of members is compared in the methods that have both. The methods disagree on it if two put it in opposite orders, each by more than any stated margin, and it's otherwise too close to tell if one is within that margin. Signs are counted likewise. A percentage is null where the mean size is within the margin. Agreement between methods doesn't show that they're right.", "quantities": [{"quantity": "adsorption energy, in eV", "methods_and_checks": ["Plane-wave PAW DFT, with one adsorbate in a periodic slab's cell. A learned potential proposed the poses, r²SCAN+rVV10 relaxed the best, and the other functionals took its lowest structure, which they relaxed again on metals and left as it was elsewhere, so another form may be lower in them. Each value is for the lowest structure found in which the adsorbate stays whole, counted from the clean slab and the free adsorbate, and is negative for binding. A member that reacted in every start, or in effect in its lowest structure, is missing. Reactions weren't searched for and no barrier was calculated, so a member with no remark on a lower product may be only metastable too. Members can also differ in their cell, as each one's coverage shows, and unlike surfaces in their slab's thickness and in how fully they're ended. The methods beyond DFT are single points on r²SCAN+rVV10's structures. The RPA takes the whole slab and PBEsol's orbitals, and rSE adds renormalised single excitations. A CCSD(T)-corrected value is RPA+rSE's on the slab, or failing that r²SCAN+rVV10's, plus CCSD(T)'s difference from it on a capped cluster."], "members": [{"member": "SiH4", "note": "0.8 per nm²; no bond to the surface; in r²SCAN+rVV10 its class is unchecked against measurements; in RPA its class is unchecked against measurements", "RPA": -0.19, "r²SCAN+rVV10": -0.21, "rev-vdW-DF2": -0.21, "RPBE-D3": -0.2}, {"member": "H2S", "note": "0.8 per nm²; no bond to the surface; in r²SCAN+rVV10 its class is unchecked against measurements; in RPA its class passed our check against measurements", "RPA": -0.15, "r²SCAN+rVV10": -0.17, "rev-vdW-DF2": -0.17, "RPBE-D3": -0.18}, {"member": "HCl", "note": "0.8 per nm²; no bond to the surface; in r²SCAN+rVV10 its class is unchecked against measurements; in RPA its class is unchecked against measurements", "RPA": -0.12, "r²SCAN+rVV10": -0.16, "rev-vdW-DF2": -0.15, "RPBE-D3": -0.18}], "agreement": {"margin": 0.05, "all methods": {"on_each_member's_sign": {"agree": 3, "disagree": 0}, "on_each_pair's_order": {"agree": 0, "disagree": 0, "too_close_to_tell": 3}}, "r²SCAN+rVV10 against RPA": {"on_each_member's_sign": {"agree": 3, "disagree": 0}, "on_each_pair's_order": {"agree": 0, "disagree": 0, "too_close_to_tell": 3}, "mean_difference": -0.0267, "mean_absolute_difference_as_percent_of_the_mean_size": 17.4, "mean_absolute_difference_in_changes_between_members_as_percent_of_their_mean_size": null}, "rev-vdW-DF2 against RPA": {"on_each_member's_sign": {"agree": 3, "disagree": 0}, "on_each_pair's_order": {"agree": 1, "disagree": 0, "too_close_to_tell": 2}, "mean_difference": -0.0233, "mean_absolute_difference_as_percent_of_the_mean_size": 15.2, "mean_absolute_difference_in_changes_between_members_as_percent_of_their_mean_size": null}, "RPBE-D3 against RPA": {"on_each_member's_sign": {"agree": 3, "disagree": 0}, "on_each_pair's_order": {"agree": 0, "disagree": 0, "too_close_to_tell": 3}, "mean_difference": -0.0333, "mean_absolute_difference_as_percent_of_the_mean_size": 21.7, "mean_absolute_difference_in_changes_between_members_as_percent_of_their_mean_size": null}}}]}